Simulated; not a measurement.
{"formula": "BaTi5O11", "space_group": "P2_1/c", "property": "Seebeck coefficient against doping and temperature", "of": {"carriers": "holes"}, "method": {"name": "Boltzmann equation at a constant relaxation time, on HSE06's bands without spin–orbit coupling, as our own script fitted them to its levels and r²SCAN's", "program": "The DFT code and BoltzTraP2 26.3.1", "known_error": "In our only tests with gaps over 1 eV in r²SCAN, on three oxides and TiCoSb, whose gaps reach 2.2 eV, it fell short of all 14 measured coefficients, typically by a third. Those tests were with spin–orbit coupling. Our checks add no k-points between the lines that a note describes, so a value can occasionally be off by several times what they show, above all where many bands cross near an edge, as in a supercell."}, "notes": ["Each mass is that of one parabolic band with as many holes and the same conductivity or Seebeck coefficient.", "The values without an axis are for grains of all orientations side by side. In so low a symmetry the axes are the conductivity's principal ones, which are found anew at each doping and temperature.", "While one sign of carrier conducts, the coefficient depends on how the relaxation time changes with energy, and not on its length. The second set of values has scattering in proportion to the density of states, which in doped crystals missed measurements by more, nearly always falling short, and sometimes had the wrong sign.", "The highest power factor is sought among the dopings of 10¹⁷ to 10²¹ per cm³ that give the coefficient the carriers' own sign, and leave the Fermi level within 0.5 eV of the gap.", "Doping only moves the Fermi level in the static crystal's bands, which is crude at 10²¹ per cm³. Phonon drag and polarons are left out, and whether the crystal can be so doped or so heated isn't calculated.", "The remaining notes are on the crystal's structure and ground state.", "In a wide-gap oxide of Ti, V, Nb, Ta, Mo or W, the gap in r²SCAN is typically 0 to 15% below the measured edge of absorption, by our tests."], "caution": "Some of these results are doubtful; see the notes after them.", "values": {"net_doping_per_cm3": [1e+18, 1e+19, 1e+20, 1e+21], "seebeck_coefficient_microvolt_per_K": {"300 K": [633, 436, 245, null], "600 K": [734, 536, 339, 152], "900 K": [786, 588, 390, 196]}, "seebeck_coefficient_with_scattering_by_density_of_states_microvolt_per_K": {"300 K": [561, 363, 170, 2], "600 K": [661, 462, 265, 76], "900 K": [720, 522, 324, 130]}, "seebeck_coefficient_by_axis_microvolt_per_K": {"best conducting": {"300 K": [630, 432, 242, null], "600 K": [null, null, null, null], "900 K": [null, null, null, null]}, "second": {"300 K": [619, 421, 231, 96], "600 K": [730, 532, 336, 155], "900 K": [790, 592, 394, 202]}, "third": {"300 K": [663, 466, 274, 87], "600 K": [747, 548, 350, 157], "900 K": [799, 601, 403, 211]}}, "conductivity_over_relaxation_time_1e18_per_ohm_m_s": {"300 K": [0.0096, 0.096, 0.91, 6.2], "600 K": [0.0049, 0.049, 0.48, null], "900 K": [null, null, null, null]}, "conductivity_over_relaxation_time_by_axis_1e18_per_ohm_m_s": {"best conducting": {"300 K": [0.015, 0.15, 1.4, null], "600 K": [null, null, null, null], "900 K": [null, null, null, null]}, "second": {"300 K": [0.0084, 0.084, 0.78, 5.0], "600 K": [0.0039, 0.039, 0.38, 3.0], "900 K": [0.0024, 0.024, 0.24, 2.0]}, "third": {"300 K": [0.0055, 0.055, 0.55, 4.2], "600 K": [0.0034, 0.033, 0.33, 2.6], "900 K": [0.0022, 0.022, 0.21, 1.9]}}, "fermi_level_below_the_valence_band_top_eV": {"300 K": [-0.13, -0.07, 0.0, 0.08], "600 K": [-0.33, -0.21, -0.09, 0.04], "900 K": [-0.57, -0.39, -0.21, -0.02]}, "conductivity_mass_in_electron_masses": {"300 K": [2.9, 2.9, 3.1, 4.6], "600 K": [5.7, 5.8, 5.9, null], "900 K": [null, null, null, null]}, "seebeck_mass_in_electron_masses": {"300 K": [3.0, 3.0, 3.0, null], "600 K": [3.2, 3.2, 3.2, 3.1], "900 K": [3.2, 3.2, 3.2, 3.1]}, "highest_power_factor_over_relaxation_time_1e10_W_per_m_K2_s": {"300 K": null, "600 K": null, "900 K": null}, "doping_at_that_power_factor_per_cm3": {"300 K": null, "600 K": null, "900 K": null}, "seebeck_coefficient_at_that_power_factor_microvolt_per_K": {"300 K": null, "600 K": null, "900 K": null}, "gap_of_these_bands_eV": 4.29}, "structure": {"cell": {"a": 7.545, "b": 14.091, "c": 9.939, "beta": 130.28}, "sites": [["Ba", "4e", 0.0344, 0.0823, 0.2346], ["Ti", "4e", 0.0239, 0.661, 0.6559], ["Ti", "4e", 0.2395, 0.1758, 0.6894], ["Ti", "4e", 0.295, 0.6611, 0.0512], ["Ti", "4e", 0.4764, 0.5095, 0.7314], ["Ti", "4e", 0.4906, 0.1743, 0.07], ["O", "4e", 0.0195, 0.6037, 0.84], ["O", "4e", 0.0123, 0.7477, 0.0063], ["O", "4e", 0.2114, 0.5716, 0.6713], ["O", "4e", 0.2346, 0.2394, 0.8709], ["O", "4e", 0.2474, 0.0871, 0.0254], ["O", "4e", 0.2666, 0.7412, 0.8749], ["O", "4e", 0.2809, 0.0833, 0.5835], ["O", "4e", 0.2991, 0.5909, 0.2281], ["O", "4e", 0.4799, 0.2412, 0.2428], ["O", "4e", 0.4988, 0.0979, 0.9119], ["O", "4e", 0.5063, 0.5745, 0.1065]], "relaxed_in": "r²SCAN", "starting_structure": "a measured one from the Crystallography Open Database"}, "ground_state": {"method": "r²SCAN", "program": "dft", "energy_above_hull_meV_per_atom": 1, "magnetic_order": "none"}, "notes_on_the_results": {"notes": ["The bands are r²SCAN's, corrected by a fit to HSE06's own levels at 34 k-points. Near the edges the fit misses a point that is left out of it by about 3 meV, on average.", "The bands have a gap of 4.29 eV, against a gap of 3.14 eV in r²SCAN.", "These bands leave out spin–orbit coupling, which in so large a cell could need more than the 108 GiB of memory that we gave a run. It would change the coefficient wherever it splits or moves a band's edge. In the DFT code's r²SCAN, the bands have a gap of 3.13 eV with it, and a gap of 3.14 eV without.", "The sums count the calculated bands' states within 1.2 eV of the band edges, with BoltzTraP2's limit on the Fermi function's argument (fd._FD_XMAX) set to 60. For the second set, our script finds the mean squared velocity at each energy in bins of 0.005 meV, on up to eight randomly shifted k-meshes.", "BoltzTraP2 interpolated the bands from 423 k-points that symmetry leaves distinct, and misses further points near the edges by about 2 meV. The crystal's lattice planes lie up to 14.1 Å apart, so each k-point near a band edge was put on a line of 16 across the zone, at right angles to those planes. As a check, the sums were repeated with lines of half as many, and with a Fourier series that is smoother from one line to the next, each time with other random shifts. That changes the given tables of Seebeck coefficients and conductivities by 5% or less, with a coefficient's size taken as at least 86 μV/K and at most 500. Any that it changes by over 5%, or doesn't give, is null, as is an axis's coefficient wherever its conductivity is. So is any mass or power factor that rests on one, or itself changes by over 10%, or whose best doping isn't settled."]}, "run_times": {"this_property": ["r²SCAN single point with band energies, 7 runs (68 atoms, 12 k-points): from 14 s (bands at 3 k-points) to 53 s (bands at 38 k-points) on 16 vCPUs (AMD EPYC), summing to 3.3 min.", "Gaussian-process model of a hybrid's correction to the bands, 3 runs: 1 to 2 s each on 4 vCPUs (AMD EPYC), summing to 4 s.", "HSE06 single point with band energies, 5 runs (68 atoms, 6 k-points, bands at 6 k-points, light settings): 39 to 51 s each on 32 vCPUs (AMD EPYC), summing to 3.5 min.", "r²SCAN single point with band energies, 7 runs (68 atoms, 12 k-points): from 64 s (bands at 49 k-points) to 5.5 min (bands at 48 k-points) on 16 vCPUs (Intel Xeon), summing to 17 min.", "BoltzTraP2, band interpolation and Boltzmann transport, 3 runs (68 atoms, 71 bands): from 46 s (229 irreducible k-points) to 75 s (423 irreducible k-points) on 4 vCPUs (AMD EPYC), summing to 3.2 min.", "Together these used 7.6 vCPU-hours."]}}